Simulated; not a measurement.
{"film": "MoSi2", "face": "tetragonal MoSi₂(112)", "precursor": "MoO2Br2", "co_reactants": ["SiHCl3", "H2"], "about": "A calculated cycle of thermal atomic layer deposition (ALD), in growth on one face of the film itself, so it says nothing of nucleation on another material. Its values are calculated, and use a measurement only where they say so. The precursor and the process may never have been tried, and volatility wasn't calculated. * marks an adsorbed species, (g) a gas and (s) a solid. Formulas show which atoms are joined, and no multiple bonds.", "caveat": "In rev-vdW-DF2's tests of this slab with Cl, CO and an adatom, a finer k-mesh than the energies' moved an energy of adsorption by up to 0.02 eV (1.8%), a wider cell (where the site was the same) by 0.03 eV (2.3%), and more held layers by 0.09 eV (7.4%), where the percentages are of those energies' mean size. Its outer atoms shift off their symmetric places, in patterns that lie within 0.02 eV a cell of one another. The film is taken to be this form of the crystal, though it may grow in another, or be amorphous.", "series": ["Thermal ALD on tetragonal MoSi₂(112) with SiHCl3 and then H2, in which the metal's precursor changes", "Thermal ALD on tetragonal MoSi₂(112) from MoO2Br2, in which the co-reactant changes", "Thermal ALD from MoO2Br2 and SiHCl3 and then H2, in which the film or its face changes"], "conditions": "MoO2Br2 at 10 Pa for 2 s, then SiHCl3 at 100 Pa for 10 s, then H2 at 100 Pa for 10 s, each followed by 5 s in vacuum.", "method": {"slab": "The slab was cut from the crystal at rev-vdW-DF2's lattice (a = 3.215, c = 7.867 Å), and is 8.3 Å thick, with its lowest 57% of atoms held and Si outermost. In rev-vdW-DF2 it had the lowest surface energy of 19 endings of 9 low-index faces that aren't polar, each in its smallest cell, at chemical potentials midway between those of the film's equilibria with its two neighbouring solids.", "dft": "Plane-wave PAW DFT in our DFT code. Each adsorbed fragment and each step was calculated alone on a slab about 11 to 14 Å wide. Learned potentials proposed poses and paths, and rev-vdW-DF2 gave the structures and the adsorbates' harmonic vibrations. r²SCAN+rVV10, optB88-vdW and RPBE are single points on those. optB88-vdW is close kin to rev-vdW-DF2, so their agreement shows little. RPBE has no dispersion, and can leave a molecule unbound on those structures, which acts as a false barrier to its landing, so its kinetics means little for bulky precursors.", "network": "The steps were listed by rule: the loss of each ligand, the scissions of small fragments, chosen transfers of H and of ligands, and the ways to volatile products. A step outside that list may be faster. A metal complex or silane that any of our cycles doses is taken only in the pose in which it lands, even where a step makes it on the face. Some have a form that is lower by 0.2 to about 2 eV, so such a step can be far too slow.", "rates": "Harmonic transition-state theory, on the adsorbates' own modes less a saddle's lowest, with those under 50 cm⁻¹ raised to that, and ideal gases with their full entropy. There's no tunnelling, and equivalent paths count once. Diffusion and a molecule's landing in its adsorbed state are assumed to have no barrier. An atom joins or leaves a solid, with no barrier, as a bare adatom. On a flat face a lone one usually lies well above the solid, so the last ligand may leave more easily at a real step or island. A metal atom can also do so with one of the face's O, as at a kink, and in a further run with one halogen. Either can give etching, which may or may not be real. Where DFT's layers of a compound film's own elements, or of Al or Zn, gather into islands, atoms also pass straight between those and the solids, which can speed etching as well as growth, though a step's values are a lone adatom's. Other atoms first have to leave theirs.", "simulation": "Our own mean-field rate equations, with 15 sites a nm² and nothing fitted to measurements, ran from the clean face for up to 100 cycles. Residues can go on building up for thousands, so even a growth that isn't marked as still changing may later fall, or stop. By-products never return, one with a metal, Si or B but no C or H leaves no faster than its vapour pressure in that functional allows (where it isn't also a reactant, and the calculated solids and 100 Pa of O2 can make it up; RPBE's is often many powers of ten above the others', and can give false etching), and the face keeps its structure. In a cycle, residues stay on top and block the face, and a solid that their chemical potentials favour is only noted. The precursor was also run by itself, on the steps that all its cycles on this face share, and once more with its metal's carbides, nitrides, oxides and phosphides free to grow and one atomic layer of the film within reach. Any carbon of its own can also become graphite, with no barrier, in a third such run, and in no other. In those three its own O, and its N except on a nitride, are crowded as its other fragments are. No other solid has a surface of its own, so the model can miss the growth of an oxide that ends a real window. The cycles ended sooner only where they repeated exactly, or were very slow to integrate. Any others are marked as still changing if their deposit varied by over 5% plus 0.005 atoms a nm² in the last 30, unless they swing. A swing's mean can depend on the time steps. The metal and each calculated compound of the film's two elements can grow, with no barrier to nucleation or to mixing, though a bare metal atom reaches a compound only through its pure solid, and one atomic layer of the earlier film can react in each cycle, or in the whole of a reactant's run by itself. Many windows rest on that depth. Si or B that nothing takes up stays adsorbed, so its dose limits itself by assumption. Bare foreign adatoms that are under 1e-20 a site name no solid, unless the face also holds islands of them, or bare carbon chains.", "crowding": "A fragment's binding weakens as in DFT's layers of it, or of one with the same two or more atoms other than H, and steeply beyond the densest, which a small cell can make too sharp for a large ligand. Any other, and NH3, is raised by the layer's spreading pressure times its van der Waals footprint, and if it's volatile by at most its binding. Any attraction in DFT's layers is left out, unless single atoms gather into islands. A gas with a calculated vapour pressure counts as volatile above 1e-4 Pa, a sharp switch that can itself start or stop the growth. Only this cycle's own layers lend their curves, so another cycle on this face may crowd the same fragment differently. A molecule that may lie on top of the layer takes almost no room, so one that evaporates slowly can pile up past a layer. A metal complex's saddle is raised as its reactants are, and any other by the mean of its two sides. There are no hydrogen bonds between unlike species, so NH3 and H2O are hindered too much. In 5678 of our rev-vdW-DF2 calculations of a fragment or a saddle in a layer of another, made after this rule was chosen, the mean rise was 0.52 eV, and 0.80 eV by this rule, whose mean error was 0.50 eV (77% of the rises' mean size). 40% of those layers were of O, CO, Cl or F, and 75% on pure metals. A full layer can jam, since a step's products need their whole size in it, which can give a false lack of growth. Growth can be very sensitive to those sizes: making one residue 7% smaller cut one cycle's a hundredfold, and giving fragments that differ only in H their own sizes, in place of one, moved some onsets by over 200 K, in several functionals alike. The model also assumes that H crowds only H, that bare metal atoms crowd only each other, that a co-reactant's own O, N, halogen, Si, B, Al or Zn species crowd only each other (but for O beside a halide or oxide precursor), and that all the rest crowd each other. In DFT's layers those groups do crowd each other. The assumption stands in for a real layer's defects and for reactions on top of it, so the groups' amounts can add up to more than a real face holds. One further run has a single group."}, "checks_against_measurements": ["This model missed our pass mark against published processes (70% of each outcome right, and temperatures within 50 K, better than guessing their median and 75% in order). So did an earlier version, whose cases guided its changes. It ran at its own doses, on flat faces, and is fitted to no case, but wasn't built blind to any. Growth counted, self-limited or not, at any temperature that the paper tried, unless one foreign solid stayed favoured. The figures are rev-vdW-DF2's. Its new cases are too few for a pass. Of 6 processes that grew the metal, it grew it in 3, but all of those are just old cases with one more dose. In 6 that grew an oxide or a nitride, it grew no metal, but nothing else either. For 7 precursors, its temperatures of decomposition were a mean 219 K from the published ones (42% of the absolute temperature; +162 K with its sign), or 120 K (23%; +40 K) if their carbon can become graphite, against 85 K for guessing their median. Many of the published ones are only upper bounds, and one is disputed. On the old cases, which are no test of the changes, it grew the metal in 19 of the 24 that did (RPBE in 4, and rev-vdW-DF2 in 2 if every adsorbate crowds every other), and wrongly in 3 of the 11 that didn't. It was off by 78 K (16%; +58 K) in 18 lowest reported temperatures of growth, against 47 K for guessing, and by 267 K (50%; +255 K) in 8 of decomposition, or 126 K (24%; +37 K) with graphite, against 86 K. Temperatures outside 50 to 650 °C count as those ends, and without graphite 9 of the 15 precursors didn't decompose below 650 °C. Most of the processes that grew the metal burn the ligands of Ru, Rh or Ir, and none confirms the model's growth from a chloride, or of a silicide or an aluminide.", "Against the tabulated enthalpies of 26 whole reactions of 12 precursors (halides, carbonyls and RuO₄), for each molecule of precursor, the mean absolute error was 1.57 eV (47% of the mean size) in rev-vdW-DF2, 1.59 (47%) in r²SCAN+rVV10, 1.94 (57%) in optB88-vdW and 1.76 (52%) in RPBE. Every one was too far uphill in every method, so the methods' spread doesn't show this error. VASP repeated three of them in all but RPBE, and was a further 0.05 to 0.36 eV uphill (2% to 13% of the error). In rev-vdW-DF2, 93 differences between them of over 0.3 eV (5.1 on average) were 15% off, and 95% had the right sign. So rev-vdW-DF2 missed our pass mark (0.5 eV and 15%). For 3 that burn two precursors' ligands, the mean absolute error was 5.53 eV (8.9% of the mean size) in rev-vdW-DF2, 4.46 (7.1%) in r²SCAN+rVV10, 5.67 (9.1%) in optB88-vdW and 4.88 (7.8%) in RPBE. So rev-vdW-DF2 missed our pass mark (the same).", "Against 15 barriers of small molecules on Ru, Rh, Ir and NiAl, derived from measurements (three are those of functionals that match molecular beams, one of them RPBE), the mean absolute error was 0.41 eV (46% of the mean size) in rev-vdW-DF2, 0.50 (55%) in r²SCAN+rVV10, 0.35 (39%) in optB88-vdW and 0.16 (18%) in RPBE. On average rev-vdW-DF2 put the 7 from the gas 0.56 eV (77%) too low, the 5 splittings on the surface 0.29 eV (31%) too low and the 3 recombinations 0.28 eV (22%) too high. In rev-vdW-DF2, 29 differences between them of over 0.2 eV (0.87 on average) were 58% off, and 86% had the right sign. So rev-vdW-DF2 missed our pass mark (0.2 eV and 25%, with differences under 50% off and 85% right in sign). RPBE met it. Trends between faces are barely tested. No measured case had a halogen, a precursor or a large ligand, or was on Mo or a silicide.", "Against 9 binding energies of H, O and small molecules on Ru, Rh and Ir, derived from measurements, the mean absolute error was 0.33 eV (29% of the mean size) in rev-vdW-DF2, 0.49 (43%) in r²SCAN+rVV10, 0.33 (29%) in optB88-vdW and 0.29 (25%) in RPBE. In rev-vdW-DF2, all of them were too strong. RPBE's error is mostly that of NH₃ and two alkanes, which it binds too weakly or not at all. In rev-vdW-DF2, 7 differences between them of over 0.2 eV (0.61 on average) were 25% off, and 100% had the right sign. So rev-vdW-DF2 missed our pass mark (0.2 eV and 25%, with differences under 50% off and 85% right in sign). Trends between faces are barely tested. No measured case had a halogen, a precursor or a large ligand, or was on Mo or a compound."], "this_network": {"fragments": 77, "steps": {"with a saddle": 118, "with no saddle on their lowest proposed path": 4, "with an estimated top": 4, "dropped, since a fragment of theirs falls apart by itself": 1}, "layers": 10}, "how_steps_are_given": "Each functional's list is the reaction energy and the barrier (electronic, in eV), and log10 of the rate constant per second at 200, 300 and 400 °C. All are for the bare face, and count from reactants that lie apart, so crowding changes them. A rate is the constant times each reactant's coverage, and a landing's is for one site at its dose's pressure. The bonds and the prefactor are rev-vdW-DF2's, and the prefactor goes with the electronic barrier at 300 °C. The lists of fastest steps rank only scissions, chosen transfers and desorption, and not additions or most other reverse steps, which may be faster.", "cycle": {"simulation": "rev-vdW-DF2's at 575 °C", "outcome": "self-limited growth, off the film's composition, with solid SiO2 favoured", "its last cycle's balance for each Mo atom, to two figures, without traces but with side reactions, which an endless supply of gas can make huge": "1.2 MoO2Br2(g) + 12 SiHCl3(g) + 3.7 H2(g) → 0.13 Mo5Si3(s) + 0.11 Mo3Si(s) + 0.17 MoOBr2(g) + SiBr2(g) + 8.2 SiCl2(g) + 2 SiO(g) + 19 HCl(g) + 0.12 H2O(g)", "route": "One closed route along that cycle's net flows, for one unit of Mo5Si3. Others run beside it, so its net reaction needn't be the balance.", "net": {"reaction": "5 MoO2Br2(g) + 18 SiHCl3(g) + 18 H2(g) → Mo5Si3(s) + 5 SiBr2(g) + 10 SiO(g) + 54 HCl(g)", "electronic energy, and free energy at 200, 300 and 400 °C with each gas at 1 bar, in eV": {"rev-vdW-DF2": [55.02, 34.5, 30.39, 26.32], "r²SCAN+rVV10": [61.96, 41.44, 37.33, 33.26], "optB88-vdW": [57.72, 37.2, 33.09, 29.02], "RPBE": [52.73, 32.21, 28.1, 24.03]}, "agreement": "The functionals agree on the sign at 300 °C, where they differ by up to 9.23 eV, or 29% of its mean size.", "by_other_methods": {"about": "Enthalpy at 298 K, partly from measurement. The gases and the solid's free atoms are in each method, in Gaussians, with rev-vdW-DF2's vibrations. The atoms condense by their elements' measured enthalpies of sublimation (CRC Handbook, 2000), and a compound forms from its elements in rev-vdW-DF2. It has no spin–orbit coupling, whose lowering of a heavy atom would put deposition further downhill. No rate or simulation uses it. Against the tabulated enthalpies of 12 reductions of gaseous halides and oxides by H₂, the mean absolute error was 0.46 eV (20% of the mean size) in ωB97M-V, 0.55 (23%) in ωB97M(2) and 0.35 (15%) in CCSD(T). So ωB97M-V missed our pass mark (0.5 eV and 15%). On the 26 reactions by which the slabs' methods were checked, the mean absolute error was 0.72 eV (21% of the mean size) in ωB97M-V, 0.85 (25%) in ωB97M(2) and 0.32 (9.4%) in CCSD(T). On the 3 that burn ligands, the mean absolute error was 1.68 eV (2.7% of the mean size) in ωB97M-V, 1.68 (2.7%) in ωB97M(2) and 0.32 (2.1%) in CCSD(T) (on the 1 that gave a value). No scored case had Rh or Ir.", "enthalpy_at_25_°C_eV": {"CCSD(T)": 49.19, "ωB97M-V": 47.13, "ωB97M(2)": 51.36}}}, "doses": [{"dose": "MoO2Br2", "sum": "25/2 Mo5Si3(s) + 5 MoO2Br2(g) → 45/2 Mo3Si(s) + 5 SiBr2(g) + 10 SiO(g)", "steps": [{"step": "MoO2Br2(g) → MoO2Br2*", "times": "5", "rev-vdW-DF2": [-3.04, 0.0, 3.7, 3.6, 3.6], "r²SCAN+rVV10": [-3.33, 0.0, 3.7, 3.6, 3.6], "optB88-vdW": [-3.1, 0.0, 3.7, 3.6, 3.6], "RPBE": [-1.43, 0.0, 3.7, 3.6, 3.6]}, {"step": "MoO2Br2* → MoO2Br* + Br*", "times": "5", "rev-vdW-DF2": [-1.07, 0.11, 11.5, 11.7, 11.8], "r²SCAN+rVV10": [-1.29, 0.0, 13.0, 13.1, 13.1], "optB88-vdW": [-1.01, 0.15, 11.1, 11.3, 11.5], "RPBE": [-1.37, 0.11, 11.5, 11.7, 11.8], "bonds_at_the_saddle": "Mo–Br 3.33 Å", "log10_prefactor": 12.6}, {"step": "MoO2Br* → MoOBr* + O*", "times": "5", "rev-vdW-DF2": [-0.1, 1.0, 2.3, 4.1, 5.4], "r²SCAN+rVV10": [-0.12, 1.06, 1.7, 3.6, 5.0], "optB88-vdW": [-0.13, 1.01, 2.1, 4.0, 5.3], "RPBE": [-0.02, 1.12, 0.9, 3.0, 4.5], "bonds_at_the_saddle": "Mo–O 2.23 Å", "log10_prefactor": 12.9}, {"step": "MoOBr* → MoBr* + O*", "times": "5", "rev-vdW-DF2": [-0.05, 1.01, 2.2, 4.0, 5.3], "r²SCAN+rVV10": [0.0, 1.17, 0.5, 2.6, 4.1], "optB88-vdW": [-0.07, 0.99, 2.4, 4.2, 5.5], "RPBE": [-0.03, 1.12, 1.0, 3.1, 4.5], "bonds_at_the_saddle": "Mo–O 2.27 Å", "log10_prefactor": 12.9}, {"step": "MoBr* → Mo* + Br*", "times": "5", "rev-vdW-DF2": [0.69, 0.91, 2.7, 4.4, 5.6], "r²SCAN+rVV10": [0.7, 1.0, 1.8, 3.6, 4.9], "optB88-vdW": [0.69, 0.92, 2.7, 4.4, 5.6], "RPBE": [0.68, 0.97, 2.1, 3.9, 5.2], "bonds_at_the_saddle": "Mo–Br 3.28 Å", "log10_prefactor": 12.4}, {"step": "Mo* → Mo(s)", "times": "5", "reaction_energy_eV": {"rev-vdW-DF2": -0.7, "r²SCAN+rVV10": -0.64, "optB88-vdW": -0.71, "RPBE": -0.48}}, {"step": "SiBr2* → SiBr2(g)", "times": "5", "rev-vdW-DF2": [2.22, 2.22, -5.4, -1.5, 1.2], "r²SCAN+rVV10": [2.57, 2.57, -9.2, -4.7, -1.5], "optB88-vdW": [2.19, 2.19, -5.2, -1.3, 1.4], "RPBE": [1.41, 1.41, 3.1, 5.5, 7.2], "log10_prefactor": 18.0}, {"step": "3/4 Mo5Si3(s) → 5/4 Mo3Si(s) + Si*", "times": "18", "reaction_energy_eV": {"rev-vdW-DF2": 0.75, "r²SCAN+rVV10": 0.87, "optB88-vdW": 0.73, "RPBE": 0.77}}, {"step": "5/3 Mo(s) + Si* → 1/3 Mo5Si3(s)", "times": "3", "reaction_energy_eV": {"rev-vdW-DF2": -1.03, "r²SCAN+rVV10": -1.2, "optB88-vdW": -0.97, "RPBE": -1.04}}, {"step": "Si* + O* → SiO*", "times": "10", "rev-vdW-DF2": [-0.06, 0.78, 4.6, 6.1, 7.1], "r²SCAN+rVV10": [-0.08, 0.9, 3.3, 4.9, 6.1], "optB88-vdW": [-0.05, 0.71, 5.3, 6.6, 7.6], "RPBE": [-0.17, 0.78, 4.5, 6.0, 7.0], "bonds_at_the_saddle": "O–Si 2.95 Å", "log10_prefactor": 12.9}, {"step": "SiO* → SiO(g)", "times": "10", "rev-vdW-DF2": [2.44, 2.44, -9.0, -4.6, -1.5], "r²SCAN+rVV10": [2.8, 2.8, -12.8, -7.7, -4.2], "optB88-vdW": [2.32, 2.32, -7.7, -3.5, -0.6], "RPBE": [1.97, 1.97, -4.0, -0.4, 2.0], "log10_prefactor": 16.9}, {"step": "Br* + Si* → SiBr*", "times": "5", "rev-vdW-DF2": [0.58, 0.79, 3.5, 5.0, 6.0], "r²SCAN+rVV10": [0.55, 0.84, 3.0, 4.6, 5.7], "optB88-vdW": [0.6, 0.75, 4.0, 5.4, 6.4], "RPBE": [0.61, 0.86, 2.8, 4.4, 5.5], "bonds_at_the_saddle": "Si–Br 2.42 Å", "log10_prefactor": 11.9}, {"step": "SiBr* + Br* → SiBr2*", "times": "5", "rev-vdW-DF2": [0.3, 0.46, 7.1, 8.0, 8.6], "r²SCAN+rVV10": [0.35, 0.57, 5.9, 7.0, 7.7], "optB88-vdW": [0.22, 0.4, 7.7, 8.4, 9.0], "RPBE": [0.43, 0.6, 5.5, 6.7, 7.5], "bonds_at_the_saddle": "Br–Si 2.45 Å", "log10_prefactor": 12.0}]}, {"dose": "SiHCl3", "sum": "45/2 Mo3Si(s) + 18 SiHCl3(g) → 27/2 Mo5Si3(s) + 18 HCl(g) + 36 Cl*", "steps": [{"step": "SiHCl3(g) → SiHCl3*", "times": "18", "rev-vdW-DF2": [-0.4, 0.0, 4.8, 4.8, 4.7], "r²SCAN+rVV10": [-0.41, 0.0, 4.8, 4.8, 4.8], "optB88-vdW": [-0.5, 0.0, 4.8, 4.8, 4.8], "RPBE": [0.22, 0.22, -1.1, -0.4, 0.1]}, {"step": "SiHCl3* → SiCl3* + H*", "times": "18", "rev-vdW-DF2": [-1.22, 0.5, 7.3, 8.1, 8.7], "r²SCAN+rVV10": [-1.36, 0.59, 6.3, 7.3, 8.0], "optB88-vdW": [-1.21, 0.55, 6.8, 7.7, 8.3], "RPBE": [-1.19, 0.67, 5.4, 6.6, 7.4], "bonds_at_the_saddle": "Si–H 1.60 Å", "log10_prefactor": 12.5}, {"step": "SiCl3* → SiCl2* + Cl*", "times": "18", "rev-vdW-DF2": [-0.32, 0.23, 10.1, 10.5, 10.8], "r²SCAN+rVV10": [-0.35, 0.3, 9.3, 9.8, 10.2], "optB88-vdW": [-0.26, 0.34, 8.8, 9.5, 9.9], "RPBE": [-0.12, 0.61, 6.0, 7.1, 7.9], "bonds_at_the_saddle": "Cl–Si 2.62 Å", "log10_prefactor": 12.5}, {"step": "SiCl2* → SiCl* + Cl*", "times": "18", "rev-vdW-DF2": [-0.26, 0.29, 9.4, 10.0, 10.4], "r²SCAN+rVV10": [-0.31, 0.37, 8.6, 9.3, 9.8], "optB88-vdW": [-0.18, 0.32, 9.1, 9.7, 10.1], "RPBE": [-0.37, 0.32, 9.2, 9.8, 10.2], "bonds_at_the_saddle": "Cl–Si 2.32 Å", "log10_prefactor": 12.6}, {"step": "SiCl* → Cl* + Si*", "times": "18", "rev-vdW-DF2": [-0.59, 0.3, 9.5, 10.1, 10.4], "r²SCAN+rVV10": [-0.56, 0.52, 7.2, 8.1, 8.8], "optB88-vdW": [-0.61, 0.23, 10.3, 10.7, 11.0], "RPBE": [-0.62, 0.35, 9.0, 9.6, 10.1], "bonds_at_the_saddle": "Si–Cl 2.22 Å", "log10_prefactor": 12.7}, {"step": "5/4 Mo3Si(s) + Si* → 3/4 Mo5Si3(s)", "times": "18", "reaction_energy_eV": {"rev-vdW-DF2": -0.75, "r²SCAN+rVV10": -0.87, "optB88-vdW": -0.73, "RPBE": -0.77}}, {"step": "Cl* + H* → HCl*", "times": "18", "rev-vdW-DF2": [1.75, 1.96, -7.1, -3.6, -1.1], "r²SCAN+rVV10": [1.94, 2.19, -9.5, -5.5, -2.7], "optB88-vdW": [1.8, 2.05, -8.0, -4.3, -1.7], "RPBE": [1.74, 2.02, -7.7, -4.0, -1.5], "bonds_at_the_saddle": "Cl–H 1.47 Å", "log10_prefactor": 13.7}, {"step": "HCl* → HCl(g)", "times": "18", "rev-vdW-DF2": [0.27, 0.27, 11.5, 11.9, 12.1], "r²SCAN+rVV10": [0.29, 0.29, 11.3, 11.7, 12.0], "optB88-vdW": [0.3, 0.3, 11.2, 11.6, 11.9], "RPBE": [-0.01, 0.0, 13.0, 13.1, 13.1], "log10_prefactor": 14.2}]}, {"dose": "H2", "sum": "18 H2(g) + 36 Cl* → 36 HCl(g)", "steps": [{"step": "H2(g) → H2*", "times": "18", "rev-vdW-DF2": [-0.06, 0.0, 5.8, 5.7, 5.7], "r²SCAN+rVV10": [-0.06, 0.0, 5.8, 5.7, 5.7], "optB88-vdW": [-0.08, 0.0, 5.8, 5.7, 5.7], "RPBE": [0.02, 0.02, 5.8, 5.7, 5.7]}, {"step": "H2* → 2 H*", "times": "18", "rev-vdW-DF2": [-0.98, 0.7, 3.0, 4.2, 4.9], "r²SCAN+rVV10": [-1.19, 0.66, 3.4, 4.5, 5.2], "optB88-vdW": [-1.0, 0.76, 2.4, 3.6, 4.5], "RPBE": [-0.97, 0.78, 2.2, 3.4, 4.3], "bonds_at_the_saddle": "H–H 0.95 Å", "log10_prefactor": 10.3}, {"step": "Cl* + H* → HCl*", "times": "36", "values": "as above"}, {"step": "HCl* → HCl(g)", "times": "36", "values": "as above"}]}]}, "competing_reactions": {"fastest_steps_of_each_reactant_and_ligand": {"MoO2Br2*": [{"step": "MoO2Br2* → MoO2Br* + Br*", "values": "as above"}, {"step": "MoO2Br2* → MoOBr2* + O*", "rev-vdW-DF2": [-0.57, 0.28, 9.8, 10.3, 10.7], "r²SCAN+rVV10": [0.01, 12.6, 12.6, 12.6], "optB88-vdW": [-0.5, 0.36, 8.9, 9.6, 10.0], "RPBE": [-0.47, 0.4, 8.6, 9.3, 9.8], "bonds_at_the_saddle": "Mo–O 2.54 Å", "log10_prefactor": 12.8}, {"step": "MoO2Br2* + SiCl3* → MoO2Br* + SiBrCl3*", "note": "In DFT further bonds parted beyond its top.", "rev-vdW-DF2": [0.46, 3.9, 5.4, 6.5], "r²SCAN+rVV10": [0.34, 0.95, 2.5, 4.3, 5.5], "optB88-vdW": [0.53, 0.81, 4.0, 5.5, 6.6], "RPBE": [0.09, 1.0, 2.0, 3.8, 5.1], "bonds_at_the_saddle": "Mo–Br 3.60 Å, Br–Si 2.72 Å", "log10_prefactor": 12.7}, {"step": "MoO2Br2* → MoO2Br2(g)", "rev-vdW-DF2": [3.04, 3.04, -13.5, -8.0, -4.2], "r²SCAN+rVV10": [3.33, 3.33, -16.6, -10.6, -6.4], "optB88-vdW": [3.1, 3.1, -14.1, -8.5, -4.6], "RPBE": [1.43, 1.43, 3.7, 6.2, 7.9], "log10_prefactor": 18.8}], "SiHCl3*": [{"step": "SiHCl3* → SiHCl3(g)", "rev-vdW-DF2": [0.4, 0.4, 12.3, 12.8, 13.1], "r²SCAN+rVV10": [0.41, 0.41, 12.2, 12.7, 13.1], "optB88-vdW": [0.5, 0.5, 11.2, 11.9, 12.4], "RPBE": [-0.22, 0.0, 13.0, 13.1, 13.1], "log10_prefactor": 16.3}, {"step": "SiHCl3* → SiCl3* + H*", "values": "as above"}, {"step": "SiHCl3* → SiHCl2* + Cl*", "rev-vdW-DF2": [-1.3, 0.56, 6.7, 7.7, 8.3], "r²SCAN+rVV10": [-1.4, 0.69, 5.3, 6.5, 7.4], "optB88-vdW": [-1.29, 0.65, 5.8, 6.9, 7.7], "RPBE": [-1.25, 0.81, 4.0, 5.5, 6.5], "bonds_at_the_saddle": "Cl–Si 2.26 Å", "log10_prefactor": 12.6}], "H2*": [{"step": "H2* → H2(g)", "rev-vdW-DF2": [0.06, 0.06, 11.5, 11.4, 11.4], "r²SCAN+rVV10": [0.06, 0.06, 11.5, 11.5, 11.4], "optB88-vdW": [0.08, 0.08, 11.3, 11.3, 11.2], "RPBE": [-0.02, 0.0, 12.3, 12.1, 12.0], "log10_prefactor": 12.0}, {"step": "H2* → 2 H*", "values": "as above"}, {"step": "H2* + O* → OH* + H*", "rev-vdW-DF2": [-0.91, 0.76, 1.8, 3.2, 4.1], "r²SCAN+rVV10": [-1.14, 0.68, 2.7, 3.9, 4.7], "optB88-vdW": [-0.84, 0.85, 0.9, 2.4, 3.4], "RPBE": [-1.12, 0.84, 1.1, 2.5, 3.5], "bonds_at_the_saddle": "H–H 0.95 Å, H–O 1.34 Å", "log10_prefactor": 9.9}]}, "the_precursor_alone": {"about": "One dose and purge of the precursor on the clean face at 400 °C, in rev-vdW-DF2's simulation.", "gases_given_off_less_taken_up_per_nm2": {"MoO2Br2(g)": -8.3, "SiBr2(g)": 5.2, "MoOBr3(g)": 2.0, "MoBr4(g)": 0.045, "SiBr4(g)": 0.02, "MoOBr2(g)": 0.007}, "left_on_each_nm2": {"O*": 15, "SiO*": 0.11}, "one_of_its_routes": "1/15 MoSi2(s) + MoO2Br2(g) → 2/15 Mo3Si(s) + 2/3 MoOBr3(g) + 4/3 O*", "steps": [{"step": "MoO2Br2(g) → MoO2Br2*", "values": "as above"}, {"step": "MoO2Br2* → MoOBr2* + O*", "values": "as above"}, {"step": "MoOBr2* → MoBr2* + O*", "rev-vdW-DF2": [-0.62, 0.28, 9.8, 10.3, 10.7], "r²SCAN+rVV10": [-0.61, 0.36, 9.0, 9.7, 10.1], "optB88-vdW": [-0.62, 0.3, 9.7, 10.2, 10.6], "RPBE": [-0.74, 0.27, 10.0, 10.4, 10.8], "bonds_at_the_saddle": "Mo–O 2.25 Å", "log10_prefactor": 12.8}, {"step": "MoBr2* → MoBr* + Br*", "times": "1/3", "rev-vdW-DF2": [-0.04, 0.53, 7.0, 8.0, 8.7], "r²SCAN+rVV10": [0.02, 0.64, 5.8, 7.0, 7.8], "optB88-vdW": [-0.09, 0.51, 7.2, 8.2, 8.8], "RPBE": [-0.21, 0.52, 7.1, 8.0, 8.7], "bonds_at_the_saddle": "Mo–Br 3.16 Å", "log10_prefactor": 12.6}, {"step": "MoBr* → Mo* + Br*", "times": "1/3", "values": "as above"}, {"step": "MoBr2* + Br* → MoBr3*", "times": "2/3", "rev-vdW-DF2": [0.36, 0.44, 7.4, 8.2, 8.8], "r²SCAN+rVV10": [0.48, 0.56, 6.2, 7.2, 8.0], "optB88-vdW": [0.38, 0.45, 7.3, 8.2, 8.8], "RPBE": [0.57, 0.63, 5.4, 6.6, 7.4], "bonds_at_the_saddle": "Mo–Br 2.92 Å", "log10_prefactor": 12.1}, {"step": "MoBr3* + O* → MoOBr3*", "times": "2/3", "note": "In DFT further bonds parted beyond its top.", "rev-vdW-DF2": [0.79, 0.94, 2.5, 4.2, 5.4], "r²SCAN+rVV10": [0.75, 0.91, 2.8, 4.5, 5.7], "optB88-vdW": [0.77, 0.9, 2.8, 4.5, 5.7], "RPBE": [0.91, 0.99, 1.9, 3.7, 5.0], "bonds_at_the_saddle": "Mo–O 2.96 Å", "log10_prefactor": 12.5}, {"step": "MoOBr3* → MoOBr3(g)", "times": "2/3", "rev-vdW-DF2": [3.69, 3.69, -19.2, -12.6, -7.9], "r²SCAN+rVV10": [4.02, 4.02, -22.7, -15.5, -10.4], "optB88-vdW": [3.63, 3.63, -18.6, -12.0, -7.5], "RPBE": [1.96, 1.96, -0.8, 2.6, 5.0], "log10_prefactor": 19.9}, {"step": "Mo* → Mo(s)", "times": "1/3", "values": "as above"}, {"step": "3/4 Mo5Si3(s) → 5/4 Mo3Si(s) + Si*", "times": "0.1067", "values": "as above"}, {"step": "1/2 Mo(s) + Si* → 1/2 MoSi2(s)", "times": "2/3", "reaction_energy_eV": {"rev-vdW-DF2": -0.72, "r²SCAN+rVV10": -0.85, "optB88-vdW": -0.66, "RPBE": -0.72}}, {"step": "5/7 MoSi2(s) → 1/7 Mo5Si3(s) + Si*", "times": "0.56", "reaction_energy_eV": {"rev-vdW-DF2": 0.59, "r²SCAN+rVV10": 0.69, "optB88-vdW": 0.53, "RPBE": 0.58}}]}, "by_thermodynamics": {"about": "Each reactant's most favourable overall reaction by itself or with the film, whatever its rate, among the calculated solids and this network's gases, by rev-vdW-DF2's free energy at 300 °C.", "MoO2Br2": {"reaction": "3/2 MoSi2(s) + MoO2Br2(g) → 1/2 Mo5Si3(s) + SiO2(s) + 1/2 SiBr4(g)", "electronic energy, and free energy at 200, 300 and 400 °C with each gas at 1 bar, in eV": {"rev-vdW-DF2": [-4.03, -3.36, -3.23, -3.11], "r²SCAN+rVV10": [-4.63, -3.96, -3.84, -3.71], "optB88-vdW": [-4.32, -3.65, -3.52, -3.4], "RPBE": [-2.99, -2.32, -2.19, -2.07]}, "agreement": "The functionals agree on the sign at 300 °C, where they differ by up to 1.65 eV, or 52% of its mean size."}, "SiHCl3": {"reaction": "SiHCl3(g) → 1/4 Si(s) + 3/4 SiCl4(g) + 1/2 H2(g)", "electronic energy, and free energy at 200, 300 and 400 °C with each gas at 1 bar, in eV": {"rev-vdW-DF2": [-0.01, -0.08, -0.09, -0.1], "r²SCAN+rVV10": [0.0, -0.07, -0.08, -0.09], "optB88-vdW": [0.0, -0.06, -0.07, -0.09], "RPBE": [0.08, 0.01, 0.0, -0.01]}, "agreement": "The functionals disagree on the sign at 300 °C, where they differ by up to 0.09 eV."}, "H2": "none"}, "decomposition_in_the_gas": {"method": "Single points in Gaussian bases in our DFT code, on PBE0-D3(BJ) structures, for the single steps that a search with the learned potential OrbMol-v2 found likeliest. Saddles have transition-state theory's rates, and bonds that break without one a ceiling, from rejoining at every collision. The rates are for 10 Pa of the vapour in 100 Pa of N2, and are forward ones alone, so less is lost where the products rejoin. Surfaces, chains and routes of several steps aren't counted, and can be far faster. Against 5 measured rates of silanes' and aluminium alkyls' eliminations at high pressure, the rates were off by a mean factor of 18.1 in ωB97M-V, 19.8 in PBE0-D3(BJ) and 86.0 in r²SCAN-D4. As free-energy barriers, in ωB97M-V, 8 differences between them of over 0.2 eV (0.68 on average) were 29% off, and 100% had the right sign. So ωB97M-V missed our pass mark (tenfold, with differences under 50% off and 85% right in sign). No transition metal's rate was checked, nor the slowing at low pressure. These rates aren't in the simulation.", "MoO2Br2": {"fastest_at_400_°C": "MoO2Br2 → MoO2Br + Br", "log10 of a ceiling on the calculated channels' forward rate per second at 200, 300 and 400 °C": {"ωB97M-V": [-20.3, -14.4, -10.3], "PBE0-D3(BJ)": [-22.4, -16.1, -11.7], "r²SCAN-D4": [-24.1, -17.5, -12.9], "ωB97M(2)": [-22.9, -16.5, -12.0], "CCSD(T)": [-22.0, -15.8, -11.5]}}, "SiHCl3": {"fastest_at_400_°C": "SiHCl3 → SiCl2 + HCl", "log10 of the calculated channels' forward rate per second at 200, 300 and 400 °C": {"ωB97M-V": [-18.0, -12.5, -8.6], "PBE0-D3(BJ)": [-16.2, -11.0, -7.4], "r²SCAN-D4": [-15.6, -10.5, -7.0], "ωB97M(2)": [-18.8, -13.1, -9.2], "CCSD(T)": [-18.4, -12.8, -8.9]}}, "H2": {"fastest_at_400_°C": "H2 → 2 H", "log10 of a ceiling on the calculated channels' forward rate per second at 200, 300 and 400 °C": {"ωB97M-V": [-39.8, -31.6, -25.8], "PBE0-D3(BJ)": [-38.0, -30.1, -24.5], "r²SCAN-D4": [-39.4, -31.3, -25.6], "ωB97M(2)": [-39.8, -31.6, -25.8], "CCSD(T)": [-40.2, -31.9, -26.1]}}}}, "simulated_growth": {"about": "Simulated every 25 °C. Growth is the metal's atoms a nm² in the last cycle, and counts from 0.15. It's unlimited, as in chemical vapour deposition, if it's over 30 or if a dose of the precursor by itself still deposits over a quarter as much after 200 to 1,900 s of it, on the shared steps, which lack any traps or routes that this cycle's add. That deposit may then still be changing, by tenfold or more. What one reactant deposits otherwise is named at about that share, and etching is a net loss of the metal. Such rates assume an endless supply of gas. Self-limited growth needn't be saturated, since the cycle may clear the residues that stop a reactant by itself. A window is where growth is self-limited, the metal's share of the deposit is within 9 at.% of the film's, the precursor doesn't go on depositing with its residues, and no foreign solid is named. One is named only if it's favoured at the end of every dose (in unlimited growth, of the precursor's), among the elements and the incomplete set of compounds, nearly all binary, that were calculated. The face also has to hold over one atom a nm² of each of its foreign elements, even if only in whole ligands, so a solid may be favoured within a window too. Of several, the one that gains most for each of its atoms is named, though another may be more stable. Wherever growth passed those tests as self-limited, up to five cycles were also run with the precursor's dose 100 times as long, and likewise with that of any co-reactant with Al or Zn. The precursor's part of a deposit is its metal, and that co-reactant's is all the rest. Unless that part was then under 4.5 atoms a nm², or under 7.5 times the usual growth, whole runs followed with the dose 10 and 100 times as long, and one that swings gives its mean. A rise from one length to the next is steep if each usual dose's length adds over 0.15 atoms a nm², and over a quarter of the usual growth. Growth doesn't count as self-limited where that part passes 45 atoms a nm² (80 for the precursor on a metal, with a co-reactant of Si or B, or with one of Al or Zn where the precursor alone deposits under 0.15) with or after a steep rise, even if it then levels off. Where the hundredfold dose gave under 45, but over 13.5 and over 22.5 times the usual growth, a dose 1,000 times as long was run too, which counts only if its own rise is steep. All those runs start from the clean face, which a longer dose can poison sooner, so a rise can be missed. The amounts are given up to 400 °C, and not for the further runs. All four functionals put every checked deposition from a halide, a carbonyl or RuO4 too far uphill, by about half of its enthalpy's mean size, so a lack of growth, or etching, may be false even where they agree.", "doubt": "SiO leaves as fast as its vapour pressure in the model allows at 550 to 650 °C in rev-vdW-DF2; 550 to 650 °C in optB88-vdW; 450 °C in RPBE. That rate is an upper bound, and the pressure can be several powers of ten off, so any etching, onset or end of growth there is unsure. Near or below the simulated amounts of O*, DFT's layers rebuild the face or react, so their saturation is unsure, and a real face may go on reacting.", "rev-vdW-DF2": {"outcomes": {"50 to 550 °C": "no growth of MoSi2, with solid SiO2 favoured", "575 to 650 °C": "self-limited growth, off the film's composition, with solid SiO2 favoured"}, "°C": [100, 150, 200, 250, 300, 350, 400], "Mo in a cycle": [0, 0, 0, 0, 0, 0.015, 0.0083], "Si in a cycle": [0, 0, 0, 0, 0.025, 0.03, 0.016], "Mo from the precursor alone": [0, 0, 0, 0, 0, 0, 0], "still_changing_in_the_last_cycle": "350 to 450 °C", "at_400_°C_where_the_cycles_give_no_growth": {"left_on_each_nm2": {"O*": 15, "SiO*": 4.8, "Cl*": 0.54, "H*": 0.094}, "most_limiting_step": "The face is still slowly filling with O, of which the doses remove less than they bring."}}, "r²SCAN+rVV10": {"outcomes": {"50 to 650 °C": "no growth of MoSi2, with solid SiO2 favoured"}, "°C": [100, 150, 200, 250, 300, 350, 400], "Mo in a cycle": [0, 0, 0, 0, 0, 0, 0.0098], "Si in a cycle": [0, 0, 0, 0, 0, 0.015, 0.02], "Mo from the precursor alone": [0, 0, 0, 0, 0, 0, 0], "still_changing_in_the_last_cycle": "50 and 400 to 425 °C", "at_400_°C_where_the_cycles_give_no_growth": {"left_on_each_nm2": {"O*": 15, "Cl*": 3.3, "SiO*": 1.3, "H*": 0.64}, "most_limiting_step": "The face is still slowly filling with O, of which the doses remove less than they bring."}}, "optB88-vdW": {"outcomes": {"50 to 550 °C": "no growth of MoSi2, with solid SiO2 favoured", "575 to 600 °C": "self-limited growth, off the film's composition, with solid SiO2 favoured", "625 to 650 °C": "self-limited growth, off the film's composition"}, "°C": [100, 150, 200, 250, 300, 350, 400], "Mo in a cycle": [0, 0, 0, 0, 0, 0, 0.0061], "Si in a cycle": [0, 0, 0, 0, 0.0064, 0.026, 0.017], "Mo from the precursor alone": [0, 0, 0, 0, 0, 0, 0], "still_changing_in_the_last_cycle": "400 to 475 °C", "at_400_°C_where_the_cycles_give_no_growth": {"left_on_each_nm2": {"O*": 14, "Cl*": 3.6, "SiO*": 0.63, "H*": 0.26}, "most_limiting_step": "The face is still slowly filling with O, of which the doses remove less than they bring."}}, "RPBE": {"outcomes": {"50 to 500 °C": "no growth of MoSi2, with solid SiO2 favoured", "525 to 550 °C": "no growth of MoSi2", "575 to 650 °C": "etching"}, "°C": [100, 150, 200, 250, 300, 350, 400], "Mo in a cycle": [0.01, 0.0058, 0, 0, 0, 0, -0.007], "Si in a cycle": [-0.0067, 0, 0, 0, 0, 0, -0.015], "Mo from the precursor alone": [0.009, 0, 0.0051, 0, 0, 0, -0.0065], "still_changing_in_the_last_cycle": "125 °C", "earlier_cycles_that_did_grow_where_the_last_doesn't,_if_ten_or_more": {"150 °C": 14}, "at_400_°C_where_the_cycles_give_no_growth": {"left_on_each_nm2": {"O*": 13, "H*": 0.22, "MoCl*": 0.088}}}, "rev-vdW-DF2, if every adsorbate crowds every other": {"50 to 650 °C": "no growth of MoSi2, with solid SiO2 favoured"}, "rev-vdW-DF2, if a metal atom can join or leave the film with one halogen, as at a kink": {"50 to 550 °C": "no growth of MoSi2, with solid SiO2 favoured", "575 to 650 °C": "self-limited growth, off the film's composition, with solid SiO2 favoured"}}, "one_simulated_cycle": {"about": "Cycle 38 of rev-vdW-DF2's simulation at 575 °C, on each nm². Only the largest amounts are given.", "doses": [{"dose": "MoO2Br2", "gases_given_off_less_taken_up": {"MoO2Br2(g)": -0.47, "SiBr2(g)": 0.39, "SiO(g)": 0.15, "MoOBr2(g)": 0.066, "MoO2Br(g)": 0.01, "Br(g)": 0.0083}, "left_after_its_purge": {"O*": 14, "SiO*": 0.33}, "change_in_solids": {"Mo3Si(s)": 1.3, "Mo5Si3(s)": -0.7}}, {"dose": "SiHCl3", "gases_given_off_less_taken_up": {"SiHCl3(g)": -4.6, "HCl(g)": 3.6, "SiCl2(g)": 3.2, "H2(g)": 0.5, "SiO(g)": 0.32}, "left_after_its_purge": {"O*": 14, "Cl*": 3.2, "MoCl*": 0.54}, "change_in_solids": {"Mo3Si(s)": -2.1, "Mo5Si3(s)": 1.1}}, {"dose": "H2", "gases_given_off_less_taken_up": {"HCl(g)": 3.8, "H2(g)": -1.9, "SiO(g)": 0.32, "H2O(g)": 0.048}, "left_after_its_purge": {"O*": 14, "SiO*": 0.066}, "change_in_solids": {"Mo3Si(s)": 0.86, "Mo5Si3(s)": -0.4}}]}, "simulated_window_up_to_400_°C": {"rev-vdW-DF2": "none", "r²SCAN+rVV10": "none", "optB88-vdW": "none", "RPBE": "none", "agreement": "No functional has one.", "rev-vdW-DF2, if every adsorbate crowds every other": "none", "rev-vdW-DF2, if a metal atom can join or leave the film with one halogen, as at a kink": "none"}}